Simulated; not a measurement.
{"formula": "LaPuCl6", "space_group": "P-6", "property": "relaxed structure and formation energy", "method": {"name": "r²SCAN+rVV10", "program": "dft", "known_error": "On compounds of Pa to Cm in our tests, with or without rVV10, it missed over 50 measured formation enthalpies by 0.07 to 0.08 eV per atom and 147 volumes by 2.2% on average."}, "notes": ["A learned potential took the relaxation's first steps, and DFT finished it. No distortion of lower symmetry was looked for, except any that an order of spins or orbitals brings, so the crystal may be unstable against one.", "The values with spin–orbit coupling rest on a further run, with no atom moved and the spins started along c. All the others leave it out. With Pa to Cm we haven't tested the coupling's effect on the formation energy against measurement, and it can differ much between functionals and between programs.", "The hull is built from a list of measured and predicted phases of these elements, in the same method. Most of those were relaxed by a learned potential and then loosely by DFT, which in a few left the potential's cell as it was.", "In our tests the cohesive energies of Th to Cm missed by up to 1 eV per atom.", "The density takes Pu's mass number as 244.", "A label such as Cl1 counts that element's sites, in the structure's order.", "Our list of phases has no other structure of this formula, so none was compared.", "A partly filled 5f shell has several states in r²SCAN, and a calculation can end in one that is up to 0.1 eV per atom above the lowest, with another gap and another ranking of the magnetic orders.", "The moments on plutonium are the spins alone, without the orbital moment, which opposes the spin and is usually as large or larger. The real moments on plutonium, and their order, may be quite different, or they may vanish. With five 5f electrons plutonium's real moment is about 1 μB at most, and with six it is zero, so a larger spin here doesn't mean a larger real moment.", "Plutonium has no stable isotope, so this crystal is radioactive.", "With spin–orbit coupling a gap in r²SCAN+rVV10 is usually too narrow, so it needn't be nearer the real one than the gap without.", "r²SCAN+rVV10 can choose the wrong magnetic order, or give one to a crystal that really has none."], "caution": "Some of these results are doubtful; see the notes after them.", "values": {"formation_energy_eV_per_atom": -2.69, "energy_above_hull_meV_per_atom": 3, "cohesive_energy_eV_per_atom": 4.67, "band_gap_eV": 0.79, "gap_is_direct": false, "least_direct_gap_eV": 0.9, "density_g_per_cm3": 4.83, "volume_Å3_per_atom": 25.59, "magnetic_order": "ferromagnetic", "kind_of_order_is_decided_in_this_method": false, "net_moment_μB_per_formula_unit": 5.0, "formation_energy_with_spin_orbit_eV_per_atom": -2.676, "band_gap_with_spin_orbit_eV": 0.66, "dimensions_of_bonding": 3, "is_polar": false, "nearest_neighbours_Å": {"Pu–Cl": 2.9, "La–Cl": 2.94}, "neighbours": {"La": "9 Cl (6 at 2.94 and 3 at 2.95 Å) [LaCl₉ tricapped trigonal prism]", "Pu": "9 Cl at 2.90 Å [PuCl₉ tricapped trigonal prism]", "Cl1": "2 Pu at 2.90 Å and 1 La at 2.95 Å", "Cl2": "1 Pu at 2.90 Å and 2 La at 2.94 Å"}, "lowest_mixture_of_other_formulas": [{"formula": "LaCl3", "space_group": "P6_3/m", "share_of_atoms": 0.5, "formation_energy_eV_per_atom": -2.871, "structure_is_from": "the Materials Project"}, {"formula": "PuCl3", "space_group": "P6_3/m", "share_of_atoms": 0.5, "formation_energy_eV_per_atom": -2.514, "structure_is_from": "the Materials Project"}], "energy_above_that_mixture_meV_per_atom": 3}, "structure": {"cell": {"a": 7.397, "c": 4.321}, "sites": [["La", "1a", 0, 0, 0], ["Pu", "1d", "1/3", "2/3", 0.5], ["Cl", "3j", 0.0557, 0.4231, 0], ["Cl", "3k", 0.2834, 0.2525, 0.5]], "relaxed_in": "r²SCAN+rVV10", "before_relaxation": {"source": "a calculated one from the Open Quantum Materials Database", "space_group": "P-6", "cell": {"a": 7.451, "c": 4.298}, "sites": [["La", "1a", 0, 0, 0], ["Pu", "1d", "1/3", "2/3", 0.5], ["Cl", "3j", 0.0586, 0.4238, 0], ["Cl", "3k", 0.281, 0.2524, 0.5]]}}, "notes_on_the_results": {"notes": ["Through its 9 Cl, La shares faces with 2 La, and edges with 6 Pu. Through its 9 Cl, Pu shares faces with 2 Pu, and edges with 6 La.", "The formation energy is relative to double hcp La, distorted δ-Pu (not its usual form, antiferromagnetic in r²SCAN+rVV10, unlike the real metal) and Cl₂ molecules.", "The magnetic order is undecided, since the lowest states are too close to rank with confidence.", "A distortion to a lower symmetry strains the crystal by up to 0.4% and shifts atoms by up to 0.03 Å, which is averaged out in the structure that is given. Before that averaging, Pu has 9 Cl at 2.88 to 2.92 Å.", "The band gap is indirect, from M to L. Both edges of the gap belong to the majority spin. The least direct gap within one spin lies at L. r²SCAN puts the filled 5f levels of plutonium too high and the empty ones too low, so the real gap may be much wider than r²SCAN's, as it was by 1.5 to 2 eV in our tests of three dioxides.", "A run with spin–orbit coupling can settle in several states, so it was started both afresh and from the saved density of a run without the coupling. The start from the density gives the values with the coupling, since it ended 48 meV per Pu atom below the fresh start, which had a gap of 0.58 eV. These starts can't rule out a still lower state. Each run that read the density was on the DFT code, and its time includes a repeat of the run that saved it."]}, "run_times": {"relaxation_and_ground_state": ["The learned potential PET-OMat, first guess at the structure, which DFT may not use (8 atoms): 7 s on 4 vCPUs (AMD EPYC).", "r²SCAN+rVV10 single point, 9 runs (8 atoms, spin-polarised): from 31 s to 1.8 min (both of those: 112 k-points, light settings) on 4 vCPUs (Intel Xeon), summing to 10 min.", "r²SCAN+rVV10 single point, 14 runs (spin-polarised): from 9 s (8 atoms, 288 k-points, light settings) to 92 s (16 atoms, 100 k-points) on 16 vCPUs, summing to 8.4 min.", "r²SCAN+rVV10 relaxation, 3 runs (spin-polarised): from 49 s (8 atoms, 225 k-points, 6 steps) to 3.8 min (8 atoms, 96 k-points, 9 steps) on 16 vCPUs, summing to 6.0 min.", "r²SCAN+rVV10 single point with band energies, 2 runs (8 atoms, 180 k-points, spin-polarised): 83 s (bands at 186 k-points) and 91 s (bands at 46 k-points) on 16 vCPUs (Intel Xeon).", "r²SCAN+rVV10 single point with band energies (8 atoms, 60 k-points, bands at 15 k-points, spin-polarised): 2.1 min on 4 vCPUs (Intel Xeon).", "r²SCAN+rVV10+SOC single point with band energies, 2 runs (8 atoms, 60 k-points): 6.5 min (bands at 15 k-points) and 9.3 min (with a search for the band edges over many further k-points) on 16 vCPUs (Intel Xeon).", "r²SCAN+rVV10+SOC single point with band energies, 2 runs (8 atoms, 60 k-points): 5.0 min (bands at 15 k-points) and 25 min (with a search for the band edges over many further k-points) on 4 vCPUs (Intel Xeon).", "Together these used 12 vCPU-hours."]}}